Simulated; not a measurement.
{"formula": "Ba2Ag4Sb3As", "space_group": "P-4m2", "property": "relaxed structure and formation energy", "method": {"name": "r²SCAN+rVV10", "program": "dft"}, "notes": ["A learned potential took the relaxation's first steps, and DFT finished it. No distortion of lower symmetry was looked for, except any that an order of spins or orbitals brings, so the crystal may be unstable against one.", "The values with spin–orbit coupling rest on a further run, with no atom moved. All the others leave it out.", "The hull is built from a list of measured and predicted phases of these elements, in the same method. Most of those were relaxed by a learned potential and then loosely by DFT, which in a few left the potential's cell as it was.", "In our tests the cohesive energies of 22 transition metals missed by 0.4 eV per atom on average, and a compound carries its elements' errors in proportion.", "The states at the Fermi level are averaged over about 0.1 eV.", "A label such as Ag1 counts that element's sites, in the structure's order.", "The formation energy is relative to bcc Ba, fcc Ag, rhombohedral Sb and grey As.", "Our list of phases has no other structure of this formula, so none was compared."], "structure": {"cell": {"a": 4.792, "c": 11.281}, "sites": [["Ba", "2g", 0, 0.5, 0.2531], ["Ag", "1a", 0, 0, 0], ["Ag", "1b", 0.5, 0.5, 0], ["Ag", "2g", 0, 0.5, 0.6225], ["Sb", "1c", 0.5, 0.5, 0.5], ["Sb", "2g", 0, 0.5, 0.8652], ["As", "1d", 0, 0, 0.5]], "relaxed_in": "r²SCAN+rVV10", "before_relaxation": {"source": "a calculated one from the Alexandria database", "space_group": "P-4m2", "cell": {"a": 4.863, "c": 11.408}, "sites": [["Ba", "2g", 0, 0.5, 0.2526], ["Ag", "1a", 0, 0, 0], ["Ag", "1b", 0.5, 0.5, 0], ["Ag", "2g", 0, 0.5, 0.6225], ["Sb", "1c", 0.5, 0.5, 0.5], ["Sb", "2g", 0, 0.5, 0.866], ["As", "1d", 0, 0, 0.5]]}}, "values": {"formation_energy_eV_per_atom": -0.565, "energy_above_hull_meV_per_atom": 23, "cohesive_energy_eV_per_atom": 3.42, "band_gap_eV": 0.0, "states_at_fermi_level_per_eV_per_atom": 0.37, "unenhanced_sommerfeld_coefficient_mJ_per_K2_per_mol_of_atoms": 0.87, "density_g_per_cm3": 7.35, "volume_Å3_per_atom": 25.9, "magnetic_order": "none", "formation_energy_with_spin_orbit_eV_per_atom": -0.567, "band_gap_with_spin_orbit_eV": 0.0, "states_at_fermi_level_with_spin_orbit_per_eV_per_atom": 0.36, "dimensions_of_bonding": 3, "is_polar": false, "nearest_neighbours_Å": {"Ag–Sb": 2.74, "Ag–As": 2.77, "Ba–Sb": 3.64}, "neighbours": {"Ba": "6 Sb (4 at 3.64 and 2 at 3.67 Å), 8 Ag (4 at 3.67 and 4 at 3.73 Å) and 2 As at 3.67 Å [1 more Sb at 4.38 Å]", "Ag1 and Ag2": "4 Sb at 2.84 Å, 4 Ag at 3.39 Å and 4 Ba at 3.73 Å", "Ag3": "3 Sb (1 at 2.74 and 2 at 2.77 Å), 2 As at 2.77 Å and 4 Ba at 3.67 Å", "Sb1": "4 Ag at 2.77 Å, 4 As at 3.39 Å and 4 Ba at 3.67 Å", "Sb2": "5 Ag (1 at 2.74 and 4 at 2.84 Å) and 4 Ba at 3.64 Å", "As": "4 Ag at 2.77 Å, 4 Sb at 3.39 Å and 4 Ba at 3.67 Å"}, "lowest_mixture_of_other_formulas": [{"formula": "BaAg2Sb2", "space_group": "C2/m", "share_of_atoms": 0.75, "formation_energy_eV_per_atom": -0.583, "structure_is_from": "our own calculations"}, {"formula": "BaAs3", "space_group": "C2/m", "share_of_atoms": 0.1, "formation_energy_eV_per_atom": -0.795, "structure_is_from": "the Materials Project"}, {"formula": "BaAgAs", "space_group": "P6_3/mmc", "share_of_atoms": 0.075, "formation_energy_eV_per_atom": -0.948, "structure_is_from": "the Materials Project"}, {"formula": "Ag", "share_of_atoms": 0.075}], "energy_above_that_mixture_meV_per_atom": 23}, "notes_on_the_results": {"notes": ["Through its 4 As, Sb1 shares edges with 4 Sb, and corners with 4 Sb (Sb–As–Sb 180°). That count leaves out Ba and Ag.", "No lower state came from starting with parallel spins."], "on_the_method": {"known_error": "On compounds with a large volume per atom in our tests, it missed measured formation enthalpies by 0.06 eV per atom and volumes by 1.7% on average. Its competing phases and elements may have used any of our builds. Put on one zero, their energies agreed within 0.13 meV per atom in nine of ten, but about one magnetic run in fifty ended in another state."}}, "run_times": {"relaxation_and_ground_state": ["The learned potential PET-MAD, first guess at the structure, which DFT may not use (10 atoms): 14 s on 4 vCPUs (Intel Xeon).", "r²SCAN+rVV10 single point, 5 runs (10 atoms): from 13 s (128 k-points, light settings) to 27 s (384 k-points) on 4 vCPUs (AMD EPYC), summing to 99 s.", "r²SCAN+rVV10 relaxation (10 atoms, 144 k-points, 5 steps): 16 s on 16 vCPUs (AMD EPYC).", "r²SCAN+rVV10 single point with band energies (10 atoms, 192 k-points, bands at 101 k-points): 16 s on 16 vCPUs (AMD EPYC).", "r²SCAN+rVV10 single point with density of states (10 atoms, 72 k-points, 576-point k-mesh for the density of states): 15 s on 16 vCPUs (AMD EPYC).", "r²SCAN+rVV10+SOC single point with density of states (10 atoms, 72 k-points, 576-point k-mesh for the density of states): 41 s on 16 vCPUs (AMD EPYC).", "Together these used 31 vCPU-minutes."]}}